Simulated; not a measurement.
{"material": "amorphous Si₇₈B₂₂ oxynitride with 45% N", "nominal_atomic_percent": {"B": 8.65, "N": 27.3, "O": 33.37, "Si": 30.67}, "how_its_cells_were_made": "The learned potential PET-MAD-S 1.6 cooled 6 melts of about 100 atoms (starting temperature 4000 to 4400 K) at 110 to 120 K/ps, with its pressure corrected to DFT's, to 45% of their starting temperature, and then to 300 K in a few ps. VASP, in r²SCAN+rVV10 without spin, then relaxed each glass's atoms and volume at 0 K. Springs kept the hot anions from pairing. So fast a quench leaves more disorder than a real glass has, and the composition may really crystallise or unmix.", "caution": "Some of these results are doubtful; see the notes after them.", "cell": "Number 2 of 6. One cell's values scatter about the glass's.", "atoms_in_the_cell": {"B": 8, "N": 28, "O": 34, "Si": 32}, "structure": {"method": "A learned potential's quench, last relaxed in r²SCAN+rVV10 by our DFT code.", "cubic_cell_side_angstrom": 11.173, "positions_angstrom": {"B": [[3.04, 2.07, 1.05], [0.7, 6.02, 11.12], [2.55, 4.61, 0.98], [9.34, 0.76, 9.68], [5.1, 1.14, 0.03], [5.38, 2.79, 9.16], [6.52, 4.5, 7.49], [0.4, 1.84, 1.69]], "N": [[9.63, 8.73, 10.2], [4.26, 2.69, 8.32], [3.36, 3.4, 0.67], [3.17, 5.28, 2.19], [2.02, 6.75, 7.27], [9.87, 6.51, 3.66], [5.52, 2.4, 10.53], [3.2, 6.54, 4.59], [2.88, 9.98, 1.67], [7.67, 8.49, 3.25], [10.51, 6.37, 0.51], [9.4, 0.39, 11.07], [5.82, 0.37, 8.11], [8.32, 1.58, 9.05], [7.05, 10.49, 4.98], [1.11, 7.24, 2.56], [4.24, 1.87, 6.01], [0.86, 7.01, 9.97], [1.63, 1.47, 1.25], [7.98, 3.74, 3.1], [5.73, 3.77, 1.97], [1.51, 5.0, 0.27], [6.14, 1.74, 3.93], [4.22, 1.19, 1.19], [7.12, 9.5, 9.28], [7.41, 5.61, 7.5], [5.58, 5.6, 3.65], [10.26, 2.02, 2.12]], "O": [[9.23, 3.92, 8.3], [2.49, 11.14, 10.29], [3.87, 3.2, 3.84], [8.85, 10.77, 2.36], [8.78, 1.57, 4.27], [1.79, 9.12, 8.66], [7.66, 6.61, 5.07], [5.29, 6.73, 6.21], [10.33, 11.16, 9.07], [9.98, 8.53, 1.97], [5.59, 5.1, 10.87], [5.59, 10.3, 2.57], [7.57, 1.68, 1.47], [7.54, 6.94, 10.3], [9.22, 8.74, 5.4], [9.72, 6.47, 8.82], [2.99, 4.41, 6.34], [7.62, 9.05, 0.71], [0.49, 10.13, 0.25], [7.16, 8.41, 6.86], [10.41, 3.84, 4.3], [6.59, 3.54, 8.6], [9.88, 5.56, 6.3], [8.46, 10.73, 7.19], [3.11, 0.12, 7.78], [3.71, 0.49, 3.7], [0.97, 5.5, 5.02], [7.42, 5.9, 1.47], [8.03, 4.22, 10.61], [5.59, 4.24, 6.58], [7.34, 1.7, 6.41], [5.55, 11.13, 10.79], [5.22, 8.39, 4.26], [4.32, 9.5, 9.21]], "Si": [[7.17, 5.59, 11.06], [6.91, 5.03, 2.71], [5.01, 3.7, 0.35], [9.15, 5.45, 7.74], [2.3, 5.86, 5.94], [6.33, 9.46, 3.73], [9.0, 0.89, 1.43], [7.35, 1.03, 4.92], [8.15, 3.26, 9.3], [6.81, 2.54, 2.61], [4.17, 3.43, 6.75], [4.87, 6.87, 4.65], [4.08, 10.93, 2.25], [2.9, 10.24, 9.01], [1.93, 10.78, 0.63], [8.7, 7.61, 4.3], [6.87, 6.88, 6.47], [9.41, 2.88, 3.5], [10.55, 5.4, 4.81], [7.47, 0.74, 7.75], [4.41, 4.47, 3.01], [10.35, 7.2, 10.17], [10.71, 7.07, 2.12], [1.64, 7.51, 8.59], [7.89, 8.59, 10.35], [2.33, 6.43, 3.11], [4.37, 1.09, 7.53], [5.74, 10.3, 9.38], [4.45, 1.75, 4.35], [8.54, 9.21, 2.0], [8.02, 9.59, 6.14], [10.38, 10.24, 10.47]]}}, "density": {"method": "The volume that VASP's r²SCAN+rVV10 gave after the learned potential's quench.", "known_error": "It was 4% from the measured density (root mean square) in 45 oxide glasses and dense films.", "caution": "Some of these results are doubtful; see the notes after them.", "g_per_cm3": 2.29, "notes_on_the_results": {"caution": ["In this cell, 8.4% of the volume lies over 2.2 Å from any atom, where another cell of this glass has 1%. Such holes can put the density, the conductivity and the dielectric constants far under a dense film's."]}}, "thermal_conductivity": {"method": "Calculated by the harmonic theory of Allen and Feldman, in r²SCAN+rVV10 without spin, by our plane-wave PAW DFT code. That relaxed the cell's atoms again at its volume, to 0.003 eV/Å, and found its force constants by perturbation theory, at 500 eV and Γ. They were interpolated to 4×4×4 wavevectors, with the long-ranged forces of the Born charges. A mode's diffusivity sums its couplings to the others by the heat flux, and we gave that sum's delta function a Gaussian's standard deviation of 1.7 meV, which is four spacings of the lower half of the modes. The modes have Bose–Einstein statistics, and the structure is frozen at every temperature. Anharmonicity, the long free paths of sound waves, any electrons' heat and a film's interfaces are left out.", "known_error": "It usually reads low, and it failed its check on films. For about 55 bulk oxide glasses at room temperature, it gave a median 0.8 of the measured value, and 0.65 to 1.1 for eight in ten. About a quarter of those were measured as diffusivities, which we multiplied by our own heat capacities. For 19 oxide and nitride films the median was 0.8 too, but that range was 0.5 to 1.6, and it predicted the changes between one laboratory's films no better than assuming none. In–Zn and In–Ga–Zn oxides read 0.45 to 0.75, and no oxide of Hf or Zr could be checked. Other temperatures are nearly unchecked, and the cold values can be much lower still, as Si₃N₄'s was at 100 K.", "at_300_k_w_per_m_k": 0.936, "along_x_y_and_z_at_300_k_w_per_m_k": [0.921, 0.96, 0.928], "by_temperature_w_per_m_k": {"100 K": 0.387, "150 K": 0.586, "200 K": 0.737, "250 K": 0.85, "300 K": 0.936, "400 K": 1.06, "500 K": 1.13, "600 K": 1.18}}, "dielectric_response": {"method": "Perturbation theory in r²SCAN+rVV10 by our DFT code, on a shifted 2×2×2 mesh, with the ions' part from the harmonic modes at Γ. One soft mode can dominate that part in a cell.", "known_error": "These weren't themselves checked against measurements. In 356 oxide cells both constants were a median 2% above those of a method in VASP, whose static constant erred by about 25% against measured oxides. That one was 1.6 to 1.8 times too high for five of nine films with much La or Zr, and only 0.4 to 0.6 of the four highest measured constants, those of Nb₂O₅, SrTa₂O₆, LaLuO₃ and a bismuth borate.", "electronic_dielectric_constant": 2.73, "static_dielectric_constant": 5.01, "mean_born_charges_e": {"B": 2.04, "N": -2.09, "O": -1.77, "Si": 3.2}}, "notes_on_the_results": {"caution": ["In this cell, as last relaxed in r²SCAN+rVV10 by our DFT code, boron has only two neighbours within 2 Å at 1 of 8 sites. The learned potential's fast quench often leaves such atoms, which a real glass needn't have. In r²SCAN+rVV10, cells with them typically have a harmonic mode at 1,800 to 2,100 cm⁻¹, which cells without them lack."]}, "run_times": ["r²SCAN+rVV10 relaxation, perturbation theory with a field and Allen–Feldman sums in our DFT code (102 atoms): 399 s on 16 vCPUs (AMD EPYC)."]}